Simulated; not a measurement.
{"formula": "MnB2", "space_group": "Immm", "property": "optical response and colour of a metal", "method": {"name": "r²SCAN", "program": "dft", "known_error": "In our tests on 21 metals, its reflectance near 633 nm missed the measured one by 4 percentage points in the median, but by 19 to 28 in copper, TiN and AuAl₂, and in an earlier test by 38 in VN."}, "notes": ["The spectrum is that of independent particles, without local fields or spin–orbit coupling. The free electrons' damping isn't calculated, but taken as 0.1 eV. The transitions between bands are smeared by 0.1 eV, and their lifetimes, which would smooth peaks and dips, are left out.", "A reflectance is a flat surface's at normal incidence, and the colour is that of its mirror reflection in daylight. They and ε are means over polarisations. The film is free-standing and has that mean ε, and the sunlight is AM1.5G. The sphere is far smaller than the wavelength, and a value for a range is a mean over photon energy. The dip is the lowest clear local minimum from 390 to 750 nm, and its place is only rough.", "These are the figures of the magnetic order that is given, and can change much with that order. The plasma energy and colour can be far off if the moments are false.", "The lowest plasmon is taken as the first energy at which ε₁ rises through zero with an ε₂ under 2, or under 5 if that zero is sharp.", "The remaining notes are on the crystal's structure and ground state.", "r²SCAN can give a metal moments that are too large, or that the real one lacks, and can choose the wrong order."], "caution": "The crystal's structure or ground state is in some doubt; see the notes after the results.", "structure": {"cell": {"a": 2.779, "b": 4.913, "c": 9.673}, "sites": [["Mn", "2a", 0, 0, 0], ["Mn", "4j", 0.5, 0, 0.3689], ["B", "4h", 0, 0.1812, 0.5], ["B", "8l", 0, 0.3186, 0.3212]], "relaxed_in": "r²SCAN", "starting_structure": "a calculated one from the Open Quantum Materials Database"}, "values": {"unscreened_plasma_energy_of_free_electrons_eV": 2.17, "least_unscreened_plasma_energy_over_polarisations_eV": 1.99, "polarisation_of_plasmon_and_onset": "along b", "lowest_plasmon_eV": null, "interband_onset_eV": null, "reflectance_percent": {"450 nm": 47, "550 nm": 50, "633 nm": 47, "650 nm": 47}, "permittivity_at_633_nm": {"ε1": 15, "ε2": 17}, "dip_in_reflectance": {"wavelength_nm": 700, "reflectance_percent": 46}, "interband_ε2": {"0.5 eV": 28, "0.75 eV": 21, "1 eV": 22, "1.25 eV": 21, "1.5 eV": 18, "2 eV": 18, "3 eV": 19, "5 eV": 13}, "colour_CIELAB": {"L*": 75, "a*": -2, "b*": 2, "C*": 3}, "sunlight_absorbed_by_an_opaque_piece_percent": 51, "daylight_through_a_10_nm_film_percent": 21, "width_of_hyperbolic_range_eV": 0.0, "absorption_of_a_small_sphere_in_water_um2_per_um3": {"400 to 700 nm": 8.7, "700 to 1350 nm": 3.8}, "mean_interband_ε2_from_800_to_2500_nm": 22}, "ground_state": {"method": "r²SCAN", "program": "dft", "energy_above_hull_meV_per_atom": 148, "magnetic_order": "ferromagnetic"}, "notes_on_the_results": {"notes": ["The free electrons' plasma energy is 2.17 eV (2.0 along a, 2.5 along b and 2.0 along c). The plasmon is given for light polarised along b, where the crystal conducts best. That polarisation's ε₁ first rises through zero at 0.44 eV, but with an ε₂ of 42 that is too damped to count as a plasmon. That polarisation has no plasmon up to 24 eV.", "Up to 8 eV, the mean ε₂ of the transitions between bands has a local peak of 22 at 2.2 eV. For light polarised along b, the ε₂ of the transitions between bands is already over 1 at 0.3 eV, the lowest energy that is looked at, so no onset is given.", "At 633 nm, depending on the polarisation, it reflects 45% along a, 47% along b and 49% along c, a contrast of 4 points.", "The absorption of a small sphere of it in water has no strong, clear peak between 0.5 and 5 eV, but rises to 34 μm² per μm³ by 5 eV. The sphere's plasmon needs ε₁ near −3.5 and a small ε₂.", "From 5.98 eV to 8 eV, the highest that is looked at, ε₁ is negative for one polarisation and positive for another, and that is the widest of several such stretches. But to count as hyperbolic it has to be larger in size than ε₂ in both, and no such range is 0.05 eV wide. Within that stretch it comes nearest at 7.83 eV, where ε is −1.7 + 8.7i along a, 1.3 + 6.8i along b and −0.30 + 7.4i along c.", "The remaining notes are on the crystal's structure and ground state.", "Another structure of this formula, a measured one (COD 9015638) in space group P6/mmm, lies 144 meV per atom below the crystal."]}, "run_times": {"this_property": ["r²SCAN single point with independent-particle optics (9 atoms, 1,800 k-points, 75 bands, k·p interpolation between the k-points, spin-polarised): 46 s on 16 vCPUs (AMD EPYC)."]}}